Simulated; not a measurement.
{"formula": "Ba4Cr2US9", "space_group": "P321", "property": "a calculation that gave no result", "of": {"calculation": "the spins' linear response", "settings": {"transition": "Néel", "functional": "r2SCAN"}}, "method": {"name": "the spins' linear response, for the crystal as relaxed in r²SCAN+rVV10", "program": "dft"}, "notes": ["The remaining notes are on the crystal's structure and ground state.", "A partly filled 5f shell has several states in r²SCAN, and a calculation can end in one that is up to 0.1 eV per atom above the lowest, with another gap and another ranking of the magnetic orders.", "The ground state's moments on uranium are the spins alone, without the orbital moments that spin–orbit coupling brings. The real moments on uranium, and their order, may be quite different, or they may vanish.", "r²SCAN puts the filled 5f levels of uranium too high and the empty ones too low, so the real gap may be much wider than r²SCAN's.", "r²SCAN+rVV10 can choose the wrong magnetic order, or give one to a crystal that really has none."], "caution": "The crystal's structure or ground state is in some doubt; see the notes after the results.", "structure": {"cell": {"a": 11.933, "c": 9.596}, "sites": [["Ba", "3e", 0.3737, 0, 0], ["Ba", "3f", 0.3196, 0, 0.5], ["Ba", "6g", 0.0431, 0.7042, 0.2508], ["Cr", "2c", 0, 0, 0.3468], ["Cr", "2d", "1/3", "2/3", 0.1034], ["Cr", "2d", "1/3", "2/3", 0.4146], ["U", "1a", 0, 0, 0], ["U", "2d", "1/3", "2/3", 0.7542], ["S", "3f", 0.8441, 0, 0.5], ["S", "6g", 0.0166, 0.1738, 0.8062], ["S", "6g", 0.1638, 0.5177, 0.2599], ["S", "6g", 0.1773, 0.6804, 0.5637], ["S", "6g", 0.1791, 0.6877, 0.9514]], "relaxed_in": "r²SCAN+rVV10", "starting_structure": "a calculated one from the Materials Project"}, "ground_state": {"method": "r²SCAN+rVV10", "program": "dft", "energy_above_hull_meV_per_atom": 0, "magnetic_order": "antiferromagnetic"}, "notes_on_the_results": {"notes": ["The calculation in r²SCAN gave no ordering temperature. Its cell's response is too large for what a run is given here, even on a coarser k-mesh, so there are no values.", "The remaining notes are on the crystal's structure and ground state.", "In its magnetic order, a distortion shifts atoms by up to 0.03 Å, which is averaged out in the structure that is given.", "The ground state's band edges weren't searched for again with spin–orbit coupling, so its gap with that may be too wide."]}, "run_times": {"this_calculation": ["r²SCAN single point (96 atoms, 12 k-points, spin-polarised, light settings): 2.1 min on 16 vCPUs (AMD EPYC).", "r²SCAN single point with exchange couplings, out of memory, 3 runs (96 atoms, spin-polarised): from 12 s (4 k-points) to 31 s (12 k-points) on 16 vCPUs (AMD EPYC), summing to 72 s.", "Together these used 53 vCPU-minutes."]}}